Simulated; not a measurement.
{"material": "amorphous Si₃N₄ on InAs", "family": "amorphous insulators on silicon, germanium and other cubic channels", "design": {"channel": "InAs", "host": "Si", "guest": null, "share": 0.1, "nitrogen": 1}, "what": "one periodic stack of amorphous Si₃N₄ and InAs(001), with two interfaces", "formula": "In48As40N124Si87", "method": "A stack is periodic, with two abrupt interfaces on InAs(001), and has no native oxide, interlayer, hydrogen or fixed charge. Both of the channel's faces end in In. The insulator has just enough extra anions to take the electrons of the faces' cut bonds. The insulator was melted and quenched between the faces by the learned potential PET-MAD, with every mass set to 25 u, under restraints that keep the channel whole, its back bonds free of anions, the anions apart and the film unpolarised. Then r²SCAN relaxed it for up to about eight steps at one k-point, with the channel's inner planes held, and lined up the two sides by the potentials at their atoms. The insulator's edges are medians over 4 cells of the glass alone, which PET-MAD quenched and r²SCAN relaxed. They are from PBE0 with 1/ε∞ of exact exchange, in one snapshot of PET-MAD's zero-point and 300 K vibrations. The channel's edges are HSE06's at r²SCAN's lattice, with the valence edge raised as spin–orbit coupling raises r²SCAN's. The code is our DFT code, but for the channel's lattice and spin–orbit shift and the glass's ε∞, which are VASP's.", "check_against_measurements": {"summary": "This method failed its check, against internal photoemission from one group on 12 channels and photoemission from seven groups on silicon. Between channels, a change in the insulator's conduction edge over the channel's valence edge was 0.68 eV off (root mean square), where 0.5 was allowed and predicting no change gives 0.70. A change of insulator was 0.69 eV off for electrons, against 0.64, and 0.87 for holes, against 0.92. Without silica, both were about twice as far off as predicting no change. Against internal photoemission, the conduction edges of insulators other than silica lay 0.5 eV too low on silicon, on average, and 0.5 eV too high on germanium. Barriers for holes were 0.7 eV too high on average, and Al₂O₃'s and HfO₂'s on silicon 0.9 to 2.3 eV too high. Nine of the alloy channels weren't compared, SiGe among them. The channel's gap, which the barrier for electrons subtracts, is unchecked, as are the density, the permittivity and the bonds.", "properties": {}}, "caveats": ["The potential feels no long-range field, and it sets where the ions near the interface end up, and so the interface's dipole. Melting eight pairs again in r²SCAN moved their mean barriers by up to 0.7 eV, and the standard errors leave that out.", "A stack has a gap if r²SCAN gives it over 0.3 eV at its one k-point. The others are averaged in, and the mean is unsound if they are the majority.", "By our own rule, a cell is partly crystallised if its cations' strongest Bragg peak is over half a perfect crystal's. Glassy ones have 0.15 to 0.4 of it, and some lie between.", "The hybrid's gaps of these glasses can miss those of real films by about 2 eV either way. Silica's is 9.9 eV against a measured 8.9 (Afanas'ev and Stesmans, 2000)."], "this_stack": {"electron_barrier_ev": 3.136, "hole_barrier_ev": 1.283, "r2scan_gap_at_one_k_point_ev": 0.403}, "mean_of_all_stacks": {"electron_barrier_ev": 3.179, "hole_barrier_ev": 1.24, "percent_with_a_gap": 50.0}, "partly_crystallised": false, "strongest_bragg_peak_of_the_cations": 0.146, "mean_atom_of_the_channel_faces": {"bonds_to_insulator_anions": 1.812, "bonds_to_insulator_cations": 0.188, "bonds_along_the_face": 0.0, "share_with_under_four_bonds": 0.25}, "largest_force_left_ev_angstrom": 0.07, "quench_ps": 13.8, "structure_from_learned_potential": {"lattice_angstrom": [[12.219, 0.0, 0.0], [0.0, 12.219, 0.0], [0.0, 0.0, 34.24]], "sites_fractional": [["In", 0.0518, 0.0569, 0.4474], ["In", 0.2902, 0.2179, 0.4529], ["In", 0.9917, 0.4717, 0.439], ["In", 0.2324, 0.7603, 0.4475], ["In", 0.5314, 0.9781, 0.4406], ["In", 0.7366, 0.2075, 0.4307], ["In", 0.5663, 0.4941, 0.4589], ["In", 0.6434, 0.7115, 0.4461], ["As", 0.1525, 0.371, 0.4024], ["As", 0.3945, 0.1098, 0.4009], ["As", 0.1277, 0.8951, 0.4015], ["As", 0.3758, 0.6243, 0.4069], ["As", 0.6272, 0.3711, 0.3986], ["As", 0.9005, 0.1226, 0.3957], ["As", 0.6337, 0.8585, 0.3905], ["As", 0.8683, 0.6278, 0.4094], ["In", 0.0153, 0.2642, 0.3556], ["In", 0.2535, 0.0023, 0.355], ["In", 0.9974, 0.7484, 0.3604], ["In", 0.2566, 0.511, 0.3577], ["In", 0.4988, 0.2524, 0.3553], ["In", 0.76, 0.0025, 0.3555], ["In", 0.4853, 0.7385, 0.3556], ["In", 0.7574, 0.5059, 0.3578], ["As", 0.125, 0.125, 0.3122], ["As", 0.375, 0.375, 0.3122], ["As", 0.125, 0.625, 0.3122], ["As", 0.375, 0.875, 0.3122], ["As", 0.625, 0.125, 0.3122], ["As", 0.875, 0.375, 0.3122], ["As", 0.625, 0.625, 0.3122], ["As", 0.875, 0.875, 0.3122], ["In", 0.0, 0.0, 0.2676], ["In", 0.25, 0.25, 0.2676], ["In", 0.0, 0.5, 0.2676], ["In", 0.25, 0.75, 0.2676], ["In", 0.5, 0.0, 0.2676], ["In", 0.75, 0.25, 0.2676], ["In", 0.5, 0.5, 0.2676], ["In", 0.75, 0.75, 0.2676], ["As", 0.125, 0.375, 0.223], ["As", 0.375, 0.125, 0.223], ["As", 0.125, 0.875, 0.223], ["As", 0.375, 0.625, 0.223], ["As", 0.625, 0.375, 0.223], ["As", 0.875, 0.125, 0.223], ["As", 0.625, 0.875, 0.223], ["As", 0.875, 0.625, 0.223], ["In", 0.0, 0.25, 0.1784], ["In", 0.25, 0.0, 0.1784], ["In", 0.0, 0.75, 0.1784], ["In", 0.25, 0.5, 0.1784], ["In", 0.5, 0.25, 0.1784], ["In", 0.75, 0.0, 0.1784], ["In", 0.5, 0.75, 0.1784], ["In", 0.75, 0.5, 0.1784], ["As", 0.125, 0.125, 0.1338], ["As", 0.375, 0.375, 0.1338], ["As", 0.125, 0.625, 0.1338], ["As", 0.375, 0.875, 0.1338], ["As", 0.625, 0.125, 0.1338], ["As", 0.875, 0.375, 0.1338], ["As", 0.625, 0.625, 0.1338], ["As", 0.875, 0.875, 0.1338], ["In", 0.0011, 0.0062, 0.0855], ["In", 0.236, 0.2613, 0.0907], ["In", 0.9957, 0.5022, 0.089], ["In", 0.2387, 0.7659, 0.0886], ["In", 0.4976, 0.0052, 0.0903], ["In", 0.7514, 0.2487, 0.086], ["In", 0.4925, 0.5047, 0.0918], ["In", 0.7573, 0.7455, 0.0899], ["As", 0.1139, 0.3762, 0.0428], ["As", 0.3664, 0.1358, 0.0487], ["As", 0.1394, 0.8991, 0.0377], ["As", 0.3645, 0.6328, 0.0466], ["As", 0.6103, 0.3799, 0.048], ["As", 0.8804, 0.1274, 0.0355], ["As", 0.6423, 0.8927, 0.0489], ["As", 0.8728, 0.6201, 0.0423], ["In", 0.0167, 0.2387, 0.9846], ["In", 0.2768, 0.0449, 0.9877], ["In", 0.9994, 0.7631, 0.0036], ["In", 0.2273, 0.5256, 0.0011], ["In", 0.4594, 0.283, 0.0052], ["In", 0.7848, 0.9666, 0.9931], ["In", 0.5367, 0.7328, 0.0199], ["In", 0.7216, 0.5004, 0.9991], ["Si", 0.7283, 0.037, 0.9046], ["N", 0.0444, 0.6556, 0.8152], ["N", 0.5832, 0.3972, 0.5119], ["N", 0.1179, 0.8187, 0.7708], ["N", 0.872, 0.0183, 0.9055], ["Si", 0.955, 0.4308, 0.6177], ["N", 0.7785, 0.3996, 0.8892], ["N", 0.4365, 0.4363, 0.6465], ["N", 0.7755, 0.2909, 0.4814], ["N", 0.2957, 0.7231, 0.5055], ["N", 0.9666, 0.5203, 0.6554], ["Si", 0.3312, 0.3081, 0.5438], ["N", 0.1748, 0.4261, 0.7573], ["Si", 0.5392, 0.0498, 0.9569], ["N", 0.5175, 0.2955, 0.7977], ["Si", 0.431, 0.7034, 0.5076], ["Si", 0.2094, 0.4636, 0.8018], ["N", 0.2673, 0.0472, 0.9011], ["N", 0.959, 0.3872, 0.7423], ["Si", 0.1533, 0.7403, 0.9215], ["Si", 0.574, 0.9595, 0.7162], ["N", 0.6256, 0.7494, 0.8496], ["N", 0.6696, 0.1106, 0.8068], ["N", 0.7244, 0.315, 0.822], ["N", 0.4974, 0.7593, 0.5521], ["N", 0.3303, 0.4846, 0.8944], ["Si", 0.2807, 0.1614, 0.616], ["Si", 0.0789, 0.7786, 0.6052], ["N", 0.9863, 0.4003, 0.4992], ["N", 0.6843, 0.9327, 0.8721], ["Si", 0.5657, 0.8522, 0.8781], ["Si", 0.5269, 0.8816, 0.5187], ["N", 0.7801, 0.8449, 0.6562], ["N", 0.5779, 0.7933, 0.6166], ["Si", 0.4691, 0.0571, 0.6574], ["N", 0.3899, 0.4268, 0.7447], ["N", 0.6059, 0.5042, 0.8425], ["Si", 0.3166, 0.0713, 0.7313], ["Si", 0.9583, 0.0711, 0.5318], ["N", 0.4527, 0.9981, 0.5102], ["Si", 0.12, 0.1465, 0.6849], ["N", 0.0188, 0.1004, 0.653], ["Si", 0.8744, 0.3042, 0.5159], ["N", 0.8869, 0.8354, 0.5282], ["N", 0.9416, 0.7394, 0.5981], ["N", 0.1299, 0.9113, 0.6286], ["N", 0.1934, 0.3402, 0.5346], ["N", 0.4233, 0.6522, 0.854], ["Si", 0.2319, 0.3372, 0.9458], ["N", 0.1961, 0.0381, 0.7009], ["Si", 0.5512, 0.6377, 0.833], ["N", 0.1404, 0.4424, 0.9531], ["N", 0.7476, 0.35, 0.9635], ["N", 0.3762, 0.198, 0.7442], ["Si", 0.4766, 0.1295, 0.5177], ["N", 0.6315, 0.3589, 0.6194], ["N", 0.0823, 0.8677, 0.9058], ["Si", 0.6402, 0.2731, 0.9377], ["N", 0.254, 0.5938, 0.793], ["N", 0.679, 0.7028, 0.7505], ["N", 0.3497, 0.2611, 0.5918], ["Si", 0.9278, 0.5245, 0.7409], ["N", 0.4246, 0.9661, 0.9592], ["Si", 0.0682, 0.0382, 0.6117], ["Si", 0.6572, 0.4732, 0.8895], ["N", 0.3967, 0.4332, 0.5597], ["N", 0.8803, 0.8139, 0.7391], ["N", 0.2759, 0.7799, 0.813], ["N", 0.9624, 0.0319, 0.5807], ["Si", 0.4112, 0.853, 0.9243], ["Si", 0.2684, 0.9594, 0.6052], ["Si", 0.0265, 0.8504, 0.5158], ["Si", 0.3686, 0.8799, 0.7189], ["Si", 0.4379, 0.7772, 0.6046], ["N", 0.1086, 0.6694, 0.9662], ["Si", 0.7328, 0.5716, 0.7532], ["Si", 0.4252, 0.5687, 0.669], ["N", 0.8229, 0.1844, 0.613], ["N", 0.2202, 0.9778, 0.8359], ["N", 0.679, 0.0617, 0.4574], ["Si", 0.8425, 0.6222, 0.9028], ["N", 0.9041, 0.5864, 0.8593], ["N", 0.9045, 0.7004, 0.6697], ["N", 0.7484, 0.7507, 0.5725], ["N", 0.2661, 0.822, 0.6899], ["Si", 0.2644, 0.4693, 0.7205], ["N", 0.6975, 0.1861, 0.9], ["Si", 0.1888, 0.1633, 0.9095], ["N", 0.3011, 0.7483, 0.9189], ["Si", 0.5159, 0.4893, 0.5403], ["N", 0.4179, 0.0078, 0.7022], ["N", 0.2343, 0.2909, 0.8971], ["N", 0.6082, 0.1657, 0.5239], ["Si", 0.5369, 0.3301, 0.6558], ["N", 0.5618, 0.3405, 0.7059], ["N", 0.5227, 0.5828, 0.7062], ["N", 0.4969, 0.8249, 0.7238], ["N", 0.4729, 0.5822, 0.9308], ["Si", 0.3838, 0.3182, 0.7792], ["Si", 0.8996, 0.6611, 0.8163], ["N", 0.5922, 0.1032, 0.731], ["N", 0.0178, 0.4482, 0.5746], ["Si", 0.8786, 0.7124, 0.5522], ["N", 0.0858, 0.7535, 0.4857], ["Si", 0.9952, 0.5187, 0.5322], ["N", 0.4923, 0.1945, 0.6645], ["N", 0.3041, 0.3673, 0.8179], ["N", 0.8048, 0.5271, 0.7131], ["N", 0.1856, 0.1985, 0.96], ["Si", 0.0896, 0.3552, 0.7282], ["N", 0.8142, 0.0589, 0.5339], ["N", 0.1349, 0.4602, 0.8448], ["Si", 0.0617, 0.5524, 0.9393], ["Si", 0.7615, 0.8135, 0.7649], ["N", 0.8283, 0.1649, 0.7621], ["N", 0.3278, 0.8457, 0.5944], ["Si", 0.7669, 0.2769, 0.8685], ["N", 0.0327, 0.987, 0.5034], ["Si", 0.4369, 0.4447, 0.9274], ["Si", 0.5392, 0.1614, 0.8153], ["N", 0.1112, 0.7961, 0.5567], ["Si", 0.0317, 0.6337, 0.6724], ["N", 0.2185, 0.4313, 0.6107], ["Si", 0.5921, 0.6581, 0.9376], ["Si", 0.3617, 0.6727, 0.8099], ["Si", 0.1561, 0.4517, 0.5656], ["Si", 0.1479, 0.9811, 0.8809], ["Si", 0.6207, 0.3988, 0.8073], ["N", 0.8204, 0.7844, 0.8131], ["N", 0.9768, 0.2094, 0.5252], ["N", 0.8173, 0.423, 0.613], ["N", 0.0308, 0.6308, 0.7249], ["Si", 0.5264, 0.4569, 0.7311], ["N", 0.8465, 0.2386, 0.687], ["N", 0.919, 0.5217, 0.9351], ["N", 0.436, 0.9112, 0.8781], ["N", 0.2995, 0.5849, 0.6938], ["N", 0.4788, 0.5769, 0.5043], ["N", 0.7455, 0.61, 0.635], ["Si", 0.6931, 0.056, 0.5063], ["Si", 0.2661, 0.6959, 0.664], ["Si", 0.3715, 0.6242, 0.8987], ["Si", 0.3528, 0.017, 0.8597], ["Si", 0.9239, 0.2096, 0.6493], ["Si", 0.6722, 0.2955, 0.5164], ["N", 0.1346, 0.6893, 0.6426], ["N", 0.5054, 0.7984, 0.4784], ["N", 0.8538, 0.5776, 0.7798], ["N", 0.6037, 0.5602, 0.5767], ["Si", 0.9271, 0.8827, 0.9193], ["N", 0.0297, 0.8572, 0.6958], ["N", 0.9362, 0.2615, 0.9261], ["Si", 0.6156, 0.7048, 0.578], ["N", 0.5641, 0.3845, 0.9155], ["N", 0.0162, 0.3139, 0.6344], ["Si", 0.6654, 0.8993, 0.6333], ["Si", 0.1528, 0.9095, 0.6815], ["Si", 0.5402, 0.6976, 0.7409], ["N", 0.2119, 0.2209, 0.6542], ["N", 0.8904, 0.5995, 0.5273], ["Si", 0.7051, 0.0769, 0.7589], ["Si", 0.1515, 0.3467, 0.6455], ["Si", 0.939, 0.1453, 0.8932], ["N", 0.1357, 0.5649, 0.5345], ["Si", 0.5089, 0.2097, 0.7155], ["N", 0.6593, 0.9223, 0.5217], ["Si", 0.8242, 0.0673, 0.5867], ["Si", 0.9097, 0.248, 0.7286], ["N", 0.6999, 0.5957, 0.9098], ["Si", 0.0873, 0.2825, 0.5068], ["N", 0.9111, 0.8722, 0.968], ["Si", 0.6939, 0.4958, 0.61], ["N", 0.3816, 0.2249, 0.5085], ["N", 0.7356, 0.9635, 0.5947], ["N", 0.0593, 0.2187, 0.7222], ["Si", 0.05, 0.5714, 0.8559], ["N", 0.5439, 0.1878, 0.9613], ["N", 0.1661, 0.4075, 0.6896], ["N", 0.1046, 0.6248, 0.8972], ["N", 0.073, 0.1029, 0.889], ["Si", 0.8236, 0.7322, 0.626], ["N", 0.1913, 0.075, 0.5901], ["Si", 0.755, 0.8123, 0.8574], ["N", 0.6644, 0.0015, 0.9476], ["N", 0.364, 0.0492, 0.6253], ["N", 0.8453, 0.774, 0.8965], ["N", 0.3892, 0.6745, 0.637], ["Si", 0.7561, 0.3023, 0.6008], ["N", 0.4866, 0.6635, 0.7865], ["N", 0.8699, 0.1931, 0.8508], ["N", 0.6307, 0.4763, 0.7653], ["N", 0.5381, 0.7859, 0.923], ["Si", 0.8384, 0.5704, 0.6693], ["Si", 0.3577, 0.4, 0.6067], ["Si", 0.2281, 0.8976, 0.7943], ["Si", 0.7689, 0.8904, 0.5507], ["Si", 0.8546, 0.3805, 0.9314], ["Si", 0.0197, 0.78, 0.7387], ["N", 0.7707, 0.3109, 0.5514], ["Si", 0.167, 0.701, 0.5234], ["N", 0.5868, 0.9768, 0.6636], ["N", 0.6389, 0.6479, 0.9835], ["N", 0.3605, 0.3792, 0.9642], ["Si", 0.7882, 0.1947, 0.8085], ["N", 0.4343, 0.104, 0.8353], ["Si", 0.8858, 0.8286, 0.6892], ["N", 0.6936, 0.9346, 0.7485], ["Si", 0.1637, 0.7036, 0.7965], ["Si", 0.254, 0.3958, 0.8655], ["N", 0.1299, 0.2052, 0.4689], ["N", 0.3122, 0.9519, 0.7594]]}, "structure_after_r2scan": {"lattice_angstrom": [[12.219, 0.0, 0.0], [0.0, 12.219, 0.0], [0.0, 0.0, 34.24]], "sites_fractional": [["In", 0.0567, 0.0389, 0.4505], ["In", 0.283, 0.2195, 0.454], ["In", 0.9811, 0.4714, 0.4466], ["In", 0.2344, 0.737, 0.4487], ["In", 0.5276, 0.9897, 0.4392], ["In", 0.7474, 0.1935, 0.4322], ["In", 0.5439, 0.4497, 0.4605], ["In", 0.6688, 0.7416, 0.4497], ["As", 0.1428, 0.3775, 0.4059], ["As", 0.3884, 0.1157, 0.4009], ["As", 0.1368, 0.8837, 0.4039], ["As", 0.378, 0.6084, 0.4077], ["As", 0.6335, 0.3591, 0.4001], ["As", 0.9086, 0.1091, 0.3964], ["As", 0.623, 0.8615, 0.3895], ["As", 0.8535, 0.6241, 0.4135], ["In", 0.0129, 0.2618, 0.3577], ["In", 0.2509, 0.9995, 0.3553], ["In", 0.9986, 0.7533, 0.3614], ["In", 0.2522, 0.5055, 0.358], ["In", 0.4979, 0.2515, 0.3552], ["In", 0.7587, 0.0019, 0.3558], ["In", 0.4793, 0.7307, 0.3564], ["In", 0.7521, 0.5038, 0.358], ["As", 0.125, 0.125, 0.3122], ["As", 0.375, 0.375, 0.3122], ["As", 0.125, 0.625, 0.3122], ["As", 0.375, 0.875, 0.3122], ["As", 0.625, 0.125, 0.3122], ["As", 0.875, 0.375, 0.3122], ["As", 0.625, 0.625, 0.3122], ["As", 0.875, 0.875, 0.3122], ["In", 0.0, 0.0, 0.2676], ["In", 0.25, 0.25, 0.2676], ["In", 0.0, 0.5, 0.2676], ["In", 0.25, 0.75, 0.2676], ["In", 0.5, 0.0, 0.2676], ["In", 0.75, 0.25, 0.2676], ["In", 0.5, 0.5, 0.2676], ["In", 0.75, 0.75, 0.2676], ["As", 0.125, 0.375, 0.223], ["As", 0.375, 0.125, 0.223], ["As", 0.125, 0.875, 0.223], ["As", 0.375, 0.625, 0.223], ["As", 0.625, 0.375, 0.223], ["As", 0.875, 0.125, 0.223], ["As", 0.625, 0.875, 0.223], ["As", 0.875, 0.625, 0.223], ["In", 0.0, 0.25, 0.1784], ["In", 0.25, 0.0, 0.1784], ["In", 0.0, 0.75, 0.1784], ["In", 0.25, 0.5, 0.1784], ["In", 0.5, 0.25, 0.1784], ["In", 0.75, 0.0, 0.1784], ["In", 0.5, 0.75, 0.1784], ["In", 0.75, 0.5, 0.1784], ["As", 0.125, 0.125, 0.1338], ["As", 0.375, 0.375, 0.1338], ["As", 0.125, 0.625, 0.1338], ["As", 0.375, 0.875, 0.1338], ["As", 0.625, 0.125, 0.1338], ["As", 0.875, 0.375, 0.1338], ["As", 0.625, 0.625, 0.1338], ["As", 0.875, 0.875, 0.1338], ["In", 0.0017, 0.0042, 0.0851], ["In", 0.2378, 0.2593, 0.0907], ["In", 0.996, 0.5011, 0.0893], ["In", 0.2422, 0.7615, 0.0881], ["In", 0.4986, 0.0038, 0.0904], ["In", 0.7528, 0.2455, 0.086], ["In", 0.4924, 0.5046, 0.0909], ["In", 0.758, 0.7433, 0.0897], ["As", 0.1098, 0.3695, 0.0439], ["As", 0.3603, 0.1245, 0.0494], ["As", 0.1379, 0.8914, 0.0379], ["As", 0.3643, 0.6288, 0.0448], ["As", 0.6067, 0.3712, 0.0489], ["As", 0.8778, 0.1217, 0.0356], ["As", 0.6418, 0.8896, 0.049], ["As", 0.8683, 0.6124, 0.0425], ["In", 0.0158, 0.2304, 0.9854], ["In", 0.2727, 0.0293, 0.9882], ["In", 0.999, 0.7514, 0.005], ["In", 0.222, 0.5174, 0.0022], ["In", 0.4568, 0.2693, 0.0068], ["In", 0.7847, 0.9553, 0.9936], ["In", 0.5357, 0.7322, 0.0186], ["In", 0.7178, 0.4884, 0.9992], ["Si", 0.7244, 0.0206, 0.906], ["N", 0.0409, 0.6378, 0.8172], ["N", 0.5769, 0.3666, 0.5149], ["N", 0.1135, 0.7998, 0.7729], ["N", 0.868, 0.003, 0.9074], ["Si", 0.9525, 0.4083, 0.6207], ["N", 0.7748, 0.383, 0.8911], ["N", 0.4344, 0.416, 0.6485], ["N", 0.7735, 0.2711, 0.4844], ["N", 0.2994, 0.6969, 0.5065], ["N", 0.9627, 0.4986, 0.6581], ["Si", 0.3293, 0.2857, 0.5461], ["N", 0.1703, 0.4073, 0.7595], ["Si", 0.5367, 0.0339, 0.9593], ["N", 0.5136, 0.278, 0.8002], ["Si", 0.435, 0.676, 0.508], ["Si", 0.2051, 0.4451, 0.8038], ["N", 0.2633, 0.0307, 0.9034], ["N", 0.9555, 0.3672, 0.7441], ["Si", 0.1498, 0.724, 0.923], ["Si", 0.5705, 0.9393, 0.7182], ["N", 0.6214, 0.7318, 0.8517], ["N", 0.6649, 0.0928, 0.8086], ["N", 0.7207, 0.2975, 0.824], ["N", 0.4971, 0.736, 0.5521], ["N", 0.3271, 0.4676, 0.8966], ["Si", 0.2778, 0.1394, 0.618], ["Si", 0.0769, 0.7558, 0.6068], ["N", 0.9826, 0.3794, 0.5029], ["N", 0.6806, 0.9153, 0.8741], ["Si", 0.5617, 0.8356, 0.8797], ["Si", 0.5284, 0.8571, 0.5165], ["N", 0.777, 0.8241, 0.657], ["N", 0.575, 0.7722, 0.6172], ["Si", 0.4661, 0.0362, 0.6593], ["N", 0.3859, 0.4073, 0.747], ["N", 0.6017, 0.4861, 0.8447], ["Si", 0.3133, 0.051, 0.733], ["Si", 0.9578, 0.0487, 0.5341], ["N", 0.455, 0.9745, 0.5063], ["Si", 0.1172, 0.1255, 0.687], ["N", 0.0166, 0.078, 0.6552], ["Si", 0.8721, 0.2828, 0.519], ["N", 0.887, 0.8126, 0.529], ["N", 0.9395, 0.7168, 0.5995], ["N", 0.1281, 0.8889, 0.6304], ["N", 0.1913, 0.3189, 0.5371], ["N", 0.4195, 0.6349, 0.8562], ["Si", 0.2295, 0.3229, 0.9475], ["N", 0.1925, 0.0172, 0.7031], ["Si", 0.5471, 0.6199, 0.835], ["N", 0.1361, 0.4265, 0.9551], ["N", 0.7458, 0.3351, 0.9656], ["N", 0.3733, 0.178, 0.7465], ["Si", 0.4734, 0.1064, 0.5176], ["N", 0.6295, 0.3373, 0.6222], ["N", 0.0786, 0.8513, 0.9078], ["Si", 0.6387, 0.2568, 0.9401], ["N", 0.2501, 0.5752, 0.7954], ["N", 0.6751, 0.6833, 0.753], ["N", 0.3476, 0.2395, 0.594], ["Si", 0.9243, 0.5051, 0.7431], ["N", 0.4223, 0.9496, 0.9617], ["Si", 0.0654, 0.0161, 0.6139], ["Si", 0.6535, 0.4564, 0.8915], ["N", 0.3947, 0.4122, 0.5617], ["N", 0.876, 0.7939, 0.7406], ["N", 0.2716, 0.7616, 0.8149], ["N", 0.9591, 0.0083, 0.5829], ["Si", 0.4072, 0.8367, 0.9262], ["Si", 0.2653, 0.9371, 0.6072], ["Si", 0.0271, 0.8279, 0.5171], ["Si", 0.3655, 0.8598, 0.7209], ["Si", 0.4348, 0.7553, 0.6058], ["N", 0.1058, 0.6533, 0.968], ["Si", 0.729, 0.5525, 0.7554], ["Si", 0.422, 0.5482, 0.671], ["N", 0.8196, 0.1603, 0.6154], ["N", 0.2163, 0.9594, 0.8382], ["N", 0.684, 0.047, 0.4573], ["Si", 0.8385, 0.6065, 0.9048], ["N", 0.901, 0.5699, 0.8617], ["N", 0.9016, 0.6797, 0.671], ["N", 0.7469, 0.7286, 0.5733], ["N", 0.2626, 0.801, 0.6921], ["Si", 0.2612, 0.4487, 0.7226], ["N", 0.6946, 0.1696, 0.9024], ["Si", 0.1849, 0.1475, 0.9114], ["N", 0.2976, 0.7316, 0.9211], ["Si", 0.5165, 0.4644, 0.5429], ["N", 0.4146, 0.9879, 0.7041], ["N", 0.2319, 0.2744, 0.8992], ["N", 0.6058, 0.1387, 0.525], ["Si", 0.5333, 0.3091, 0.6581], ["N", 0.5568, 0.3206, 0.7081], ["N", 0.5191, 0.5632, 0.7084], ["N", 0.4933, 0.8052, 0.7262], ["N", 0.4701, 0.5653, 0.9329], ["Si", 0.3802, 0.2987, 0.7814], ["Si", 0.8959, 0.6431, 0.8182], ["N", 0.588, 0.0829, 0.7332], ["N", 0.0168, 0.4301, 0.5781], ["Si", 0.8776, 0.6909, 0.5536], ["N", 0.089, 0.7316, 0.4869], ["Si", 0.9943, 0.4979, 0.5356], ["N", 0.4889, 0.1737, 0.6666], ["N", 0.2999, 0.3486, 0.8201], ["N", 0.8011, 0.5081, 0.7154], ["N", 0.1819, 0.1845, 0.962], ["Si", 0.0862, 0.3352, 0.7304], ["N", 0.8131, 0.0348, 0.5353], ["N", 0.1315, 0.4423, 0.8471], ["Si", 0.0578, 0.5362, 0.9409], ["Si", 0.758, 0.7939, 0.7667], ["N", 0.8245, 0.1455, 0.7643], ["N", 0.327, 0.8261, 0.5945], ["Si", 0.7628, 0.2602, 0.8704], ["N", 0.0331, 0.9654, 0.5055], ["Si", 0.4342, 0.4282, 0.9295], ["Si", 0.5347, 0.1436, 0.8171], ["N", 0.1101, 0.7722, 0.5581], ["Si", 0.0285, 0.6123, 0.6746], ["N", 0.2169, 0.4096, 0.6133], ["Si", 0.5888, 0.6426, 0.9392], ["Si", 0.3577, 0.6544, 0.8122], ["Si", 0.1553, 0.4305, 0.5683], ["Si", 0.1441, 0.9645, 0.883], ["Si", 0.6162, 0.3806, 0.8095], ["N", 0.8165, 0.7659, 0.815], ["N", 0.9748, 0.1878, 0.5279], ["N", 0.8151, 0.4003, 0.6151], ["N", 0.0265, 0.612, 0.727], ["Si", 0.5224, 0.4374, 0.7334], ["N", 0.8443, 0.2152, 0.6891], ["N", 0.915, 0.5065, 0.9371], ["N", 0.4323, 0.8958, 0.8803], ["N", 0.2965, 0.5643, 0.6959], ["N", 0.4878, 0.5506, 0.5048], ["N", 0.7421, 0.5881, 0.6369], ["Si", 0.6942, 0.0345, 0.5062], ["Si", 0.2629, 0.6751, 0.6663], ["Si", 0.3684, 0.6076, 0.901], ["Si", 0.3485, 0.9996, 0.8614], ["Si", 0.9215, 0.1865, 0.6515], ["Si", 0.67, 0.2691, 0.5192], ["N", 0.1316, 0.6677, 0.6447], ["N", 0.5113, 0.7662, 0.4782], ["N", 0.8502, 0.5585, 0.7821], ["N", 0.6026, 0.5374, 0.5783], ["Si", 0.9235, 0.8674, 0.9207], ["N", 0.0257, 0.8381, 0.6976], ["N", 0.9342, 0.2472, 0.9274], ["Si", 0.6136, 0.683, 0.5789], ["N", 0.5617, 0.3681, 0.9182], ["N", 0.0142, 0.2913, 0.6365], ["Si", 0.6617, 0.8782, 0.6345], ["Si", 0.1495, 0.8889, 0.6835], ["Si", 0.5366, 0.6776, 0.743], ["N", 0.2095, 0.1987, 0.6564], ["N", 0.8898, 0.5779, 0.5282], ["Si", 0.7011, 0.0574, 0.7608], ["Si", 0.1495, 0.3244, 0.6478], ["Si", 0.9354, 0.1298, 0.895], ["N", 0.1351, 0.5432, 0.5367], ["Si", 0.5048, 0.1895, 0.7176], ["N", 0.6621, 0.897, 0.5193], ["Si", 0.8208, 0.0444, 0.5884], ["Si", 0.9071, 0.2275, 0.7307], ["N", 0.6965, 0.5788, 0.9121], ["Si", 0.0843, 0.2626, 0.5094], ["N", 0.9106, 0.8603, 0.9697], ["Si", 0.6919, 0.4735, 0.6122], ["N", 0.3777, 0.2022, 0.5102], ["N", 0.7291, 0.9417, 0.5949], ["N", 0.0562, 0.1985, 0.7244], ["Si", 0.0463, 0.5538, 0.8577], ["N", 0.5439, 0.1717, 0.9647], ["N", 0.1639, 0.3858, 0.6918], ["N", 0.1007, 0.6085, 0.899], ["N", 0.0694, 0.0866, 0.8914], ["Si", 0.8208, 0.7104, 0.6274], ["N", 0.1883, 0.0534, 0.5922], ["Si", 0.7508, 0.7947, 0.8591], ["N", 0.6615, 0.9856, 0.9493], ["N", 0.3608, 0.0269, 0.6274], ["N", 0.8412, 0.7576, 0.8988], ["N", 0.3859, 0.6544, 0.6389], ["Si", 0.7534, 0.2791, 0.6038], ["N", 0.4823, 0.6448, 0.7886], ["N", 0.8662, 0.177, 0.8527], ["N", 0.6268, 0.4572, 0.7674], ["N", 0.5338, 0.7696, 0.9247], ["Si", 0.8349, 0.5494, 0.6714], ["Si", 0.3556, 0.3788, 0.6088], ["Si", 0.2239, 0.8792, 0.7962], ["Si", 0.7684, 0.8689, 0.5512], ["Si", 0.8513, 0.3653, 0.9329], ["Si", 0.016, 0.7609, 0.7404], ["N", 0.7673, 0.2861, 0.5543], ["Si", 0.1693, 0.6779, 0.5249], ["N", 0.5831, 0.9547, 0.6653], ["N", 0.6372, 0.6374, 0.9851], ["N", 0.3574, 0.3636, 0.9662], ["Si", 0.7838, 0.1766, 0.8104], ["N", 0.4284, 0.0877, 0.8368], ["Si", 0.8819, 0.8076, 0.6906], ["N", 0.6903, 0.9152, 0.7504], ["Si", 0.1599, 0.6849, 0.7982], ["Si", 0.2512, 0.3788, 0.8674], ["N", 0.1273, 0.1882, 0.471], ["N", 0.3088, 0.9326, 0.7615]]}, "definitions": "The barrier for holes is the channel's valence edge less the insulator's, and that for electrons is the insulator's conduction edge less the channel's. By our own rule, the glass's valence edge passes over one filled level for every 20 anions, which in oxides usually puts it 0.2 to 0.7 eV under the highest, and with nitrogen can put it further. Its conduction edge passes over up to as many empty levels that are spread over fewer than ten atoms.", "run_times": ["r²SCAN and HSE06 on the channel's crystal in our DFT code (8 atoms): 52 s on 16 vCPUs (AMD EPYC).", "melt, quench and vibrations of the glass with PET-MAD, 6 runs (133 atoms): 1,193 to 2,616 s each on 4 vCPUs (AMD EPYC, Intel Xeon).", "r²SCAN relaxation of the glass in our DFT code, 4 runs (133 atoms): 79 to 290 s each on 16 vCPUs (AMD EPYC, Intel Xeon).", "levels of the glass in our DFT code, once with HSE06 and twice with dielectric-dependent PBE0, 4 runs (133 atoms): 159 to 554 s each on 16 vCPUs (AMD EPYC).", "r²SCAN relaxation of the glass in our DFT code, with no result, 2 runs: 426 to 489 s each on 16 vCPUs (AMD EPYC, Intel Xeon).", "melt and quench of the insulator on the channel with PET-MAD, 10 runs (299 atoms): 813 to 1,585 s each on 16 vCPUs (Intel Xeon).", "r²SCAN relaxation of the stack in our DFT code, 10 runs (299 atoms): 333 to 717 s each on 16 vCPUs (AMD EPYC, Intel Xeon)."]}